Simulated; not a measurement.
{"formula": "Cs2NaNbBr6", "space_group": "Fm-3m", "property": "effective masses", "method": {"name": "r²SCAN+rVV10 without spin–orbit coupling or phonons, as the bare bands' conductivity masses, averaged over each edge's carriers at 300 K", "program": "The DFT code and BoltzTraP2 26.3.1"}, "notes": ["The distance to the next band is the least at one k-point, among the states within 0.1 eV of the edge.", "The masses are averaged over magnetic domains.", "The moments are held in their order, which a real crystal may have lost at 300 K. Another order, even of nearly the same energy, can halve or double a heavy mass.", "The remaining notes are on the crystal's structure and ground state.", "Without a U, the gap in r²SCAN+rVV10 of a compound with moments on an open d shell can be several times too narrow.", "r²SCAN+rVV10 can choose the wrong magnetic order, or give one to a crystal that really has none."], "caution": "Some of these results are doubtful; see the notes after them.", "values": {"electron_mass_mₑ": 10, "electron_density_of_states_mass_mₑ": 5.8, "effective_density_of_conduction_states_at_300_K_per_cm3": 3.5e+20, "distance_to_the_next_conduction_band_of_its_spin_eV": 0.77, "hole_mass_mₑ": 6.0, "hole_density_of_states_mass_mₑ": 5.3, "effective_density_of_valence_states_at_300_K_per_cm3": 3.1e+20, "distance_to_the_next_valence_band_of_its_spin_eV": 0.01}, "structure": {"cell": {"a": 10.968}, "sites": [["Cs", "8c", 0.25, 0.25, 0.25], ["Na", "4a", 0, 0, 0], ["Nb", "4b", 0.5, 0.5, 0.5], ["Br", "24e", 0.2595, 0, 0]], "relaxed_in": "r²SCAN+rVV10", "starting_structure": "a calculated one from the Alexandria database"}, "ground_state": {"method": "r²SCAN+rVV10", "program": "dft", "energy_above_hull_meV_per_atom": 26, "magnetic_order": "antiferromagnetic", "kind_of_order_is_decided_in_this_method": false}, "notes_on_the_results": {"notes": ["The gap of these bands, 0.51 eV, is well under HSE06's, 1.61, so their edges may be other states than the real ones, or have other shapes.", "The magnetic cell is twice as large as the crystal's primitive cell. That folds the bands, so the next band can be the same one, brought from another wavevector.", "The remaining notes are on the crystal's structure and ground state.", "The magnetic order is undecided, since the lowest states are too close to rank with confidence.", "A distortion to a lower symmetry strains the crystal by up to 0.2%, which is averaged out in the structure that is given."], "on_the_method": {"known_error": "We have no test on magnets or on bands as narrow as its electrons' and holes', whose masses depend strongly on the functional, and whose real carriers often hop as small polarons."}}, "run_times": {"this_property": ["r²SCAN+rVV10 single point with band energies, 4 runs (20 atoms, 75 k-points, spin-polarised): from 42 s (bands at 30 k-points) to 2.3 min (bands at 320 k-points) on 16 vCPUs (Intel Xeon), summing to 6.2 min.", "BoltzTraP2, band interpolation and Boltzmann transport (20 atoms, 6 bands, 198 irreducible k-points): 3 s on 4 vCPUs (Intel Xeon).", "Together these used 99 vCPU-minutes."]}}